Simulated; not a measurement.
{"formula": "NaLiMnO3", "space_group": "C2/m", "property": "magnetic ground state among collinear orders", "method": {"name": "r²SCAN+U (U = 1.7 eV on Mn)", "program": "dft", "known_error": "On oxides and halides with a U in our tests, it told rightly whether a magnet has a net moment or is an antiferromagnet in 158 of 184, missed measured ordered moments by 0.3 μB on average, and gave an order to 10 of 11 that really have none. Its competing phases and elements may have used any of our builds. Put on one zero, their energies agreed within 0.13 meV per atom in nine of ten, but about one magnetic run in fifty ended in another state."}, "notes": ["The moments are spins alone, and a site's is that within a sphere whose radius is about 0.4 of its atom's shortest bond.", "In our tests on oxides, the gap in r²SCAN with a U missed measured ones by 0.5 eV on average, and was about as often too wide as too narrow."], "caution": "Some of these results are doubtful; see the notes after them.", "structure": {"cell": {"a": 5.138, "b": 8.85, "c": 5.411, "beta": 113.06}, "sites": [["Na", "2a", 0, 0, 0], ["Na", "2d", 0, 0.5, 0.5], ["Li", "4g", 0, 0.3366, 0], ["Mn", "4h", 0, 0.1672, 0.5], ["O", "4i", 0.2169, 0, 0.7173], ["O", "8j", 0.2237, 0.1927, 0.2844]], "relaxed_in": "r²SCAN+U (U = 1.7 eV on Mn)", "starting_structure": "a calculated one from the Open Quantum Materials Database"}, "values": {"magnetic_order": "antiferromagnetic", "kind_of_order_is_decided_in_this_method": true, "net_moment_μB_per_formula_unit": 0.0, "site_moments_μB": {"Mn": [2.63, -2.63]}, "list_of_orders": [{"order": "the ground state's order (spins opposed in all of the Mn–Mn pairs at 2.96 Å, none at 5.21 Å and all at 5.41 Å)", "energy_meV_per_magnetic_atom": -10.3}, {"order": "spins opposed in all of the Mn–Mn pairs at 2.96 Å, all at 5.21 Å and none at 5.41 Å", "energy_meV_per_magnetic_atom": -10.1}, {"order": "spins opposed in 2/3 of the Mn–Mn pairs at 2.96 Å, half at 5.21 Å and none at 5.41 Å", "energy_meV_per_magnetic_atom": -4.1}, {"order": "spins opposed in 2/3 of the Mn–Mn pairs at 2.96 Å, none at 5.21 Å and all at 5.41 Å", "energy_meV_per_magnetic_atom": -3.6}, {"order": "parallel spins", "energy_meV_per_magnetic_atom": 0}]}, "ground_state": {"method": "r²SCAN+U", "program": "dft", "energy_above_hull_meV_per_atom": 58}, "notes_on_the_results": {"notes": ["By their coarse meshes of k-points, the list's energies can be several meV off.", "Spins are opposed in all of the Mn–Mn pairs at 2.96 Å.", "This is the lowest state found from 13 collinear starts. The list's distances and energies, per Mn, are from rougher runs with fewer k-points, on the structure relaxed from parallel spins. With the two compared states relaxed and with the full k-points, this state lies 11.1 meV per Mn below parallel spins. The list leaves out further states, from −3.4 up."]}}